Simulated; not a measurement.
{"formula": "NiCu", "space_group": "Pnma", "property": "magnetocrystalline anisotropy and orbital moments", "method": {"name": "r²SCAN with spin–orbit coupling, in the projected form, by second variation, summed by tetrahedra, without the spins' canting", "program": "dft", "known_error": "On 20 ferromagnetic metals in our tests, given their measured structures and orders, it had the measured easy direction for 16 and the anisotropy constant within a factor of two for 10, but another order can reverse its sign. r²SCAN has no unique form for spins that can tilt. On 60 random magnets with small cells, in the DFT code but with smearing, older PAW data and coarser k-meshes, the spin–orbit part in its multicollinear form, which we trust less, differed from the projected form's by a median of 21%, and had the other sign for 6."}, "notes": ["The anisotropy field is 2K/M, the magnetic hardness is √(K/μ₀M²), and the bound on the energy product is for a coercivity as large as that field.", "The anisotropy is for 0 K, and includes the dipolar energy. We haven't tested the orbital moments against measurements.", "The remaining notes are on the crystal's structure and ground state.", "r²SCAN can give a metal moments that are too large, or that the real one lacks, and can choose the wrong order."], "caution": "The crystal's structure or ground state is in some doubt; see the notes after the results.", "structure": {"cell": {"a": 4.276, "b": 4.096, "c": 5.002}, "sites": [["Ni", "4c", 0.0765, 0.25, 0.1252], ["Cu", "4c", 0.0804, 0.25, 0.6253]], "relaxed_in": "r²SCAN", "starting_structure": "a calculated one from the Alexandria database"}, "values": {"anisotropy_constant_MJ_per_m3": 0.13, "anisotropy_energy_meV_per_magnetic_atom": 0.018, "easy_axis": "a", "hard_axis": "c", "direction_is_clear_of_the_k_point_error": true, "anisotropy_field_T": 1.2, "magnetic_hardness_parameter": 1.49, "bound_on_the_energy_product_kJ_per_m3": 15, "spin_magnetisation_T": 0.27, "orbital_moments_μB": {"spins along a": {"Ni": 0.05}, "spins along b": {"Ni": 0.05}}}, "ground_state": {"method": "r²SCAN", "program": "dft", "energy_above_hull_meV_per_atom": 79, "magnetic_order": "ferromagnetic", "kind_of_order_is_decided_in_this_method": false}, "notes_on_the_results": {"notes": ["Spin–orbit coupling is added to the collinear state by second variation. In r²SCAN the spin moments within atomic spheres are Ni 0.55 μB.", "The easiest direction is a. Spins along b cost 0.0177 meV per magnetic atom more, and along c, the hardest, 0.0975. The barrier between the first two is K = 0.130 MJ/m³, to within about 0.054 from the k-points and how they are summed.", "In meV per magnetic atom, the energy along b less that along a is made of +0.0298 from spin–orbit coupling in second variation with smearing, −0.0123 from removing the smearing and +0.0002 from the dipolar fields between the atoms (without a sample's shape). Half the change in each element's spin–orbit energy is Ni +0.0394, Cu −0.0110. That splits what two elements cause together equally between them, and would add up to the first part if second order were exact.", "Orbital moments are means over a site's atoms, projected on orthogonalised (Löwdin) atomic orbitals, in second variation, and positive where parallel to the atom's spin.", "The dipolar part is summed over the spin density of the run without spin–orbit coupling. It leaves out each atom's field on itself, taking an atom to be all the points that lie nearest to it.", "In its projected form, r²SCAN sees the spin density only along the direction that is being tested, so a tilt of the spins away from that direction has no exchange field. Symmetry lets the spins cant when they lie along some of these directions. The projected form leaves out the energy of that canting, which can exceed the whole anisotropy, and reverse its sign.", "The finest k-mesh has 4,000 points. The directions' energies are summed on it by tetrahedra, which have no smearing but converge more slowly with the k-mesh. The density, the spin and orbital moments and the elements' shares have a Gaussian smearing of 0.1 eV. The PAW data and the cutoff, of 528 eV, are the defaults of the DFT code.", "The remaining notes are on the crystal's structure and ground state.", "Another structure of this formula, one from the Materials Project in space group R-3m, lies 40 meV per atom below the crystal.", "The magnetic order is undecided, since the lowest states are too close to rank with confidence."]}, "run_times": {"this_property": ["r²SCAN single point (8 atoms, 500 k-points, spin-polarised): 17 s on 8 vCPUs (Intel Xeon).", "NumPy and SciPy, dipolar sum over the spin density: 2 s on 8 vCPUs (Intel Xeon).", "r²SCAN single point with force-theorem magnetic anisotropy, continued from the converged state (8 atoms, 500 k-points, 4,000-point k-mesh for the non-self-consistent bands, spin-polarised): 2.5 min on 8 vCPUs (Intel Xeon).", "Together these used 22 vCPU-minutes."]}}